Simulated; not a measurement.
{"film": "CuAl", "face": "η₂-CuAl(001)", "precursor": "Cu(P(CH3)3)Cp", "co_reactants": ["Al(CH3)3"], "abbreviations": {"CpH": "cyclopentadiene, C5H6", "Cp": "cyclopentadienyl, C5H5"}, "about": "A calculated cycle of thermal atomic layer deposition (ALD), in growth on one face of the film itself, so it says nothing of nucleation on another material. Its values are calculated, and use a measurement only where they say so. The precursor and the process may never have been tried, and volatility wasn't calculated. * marks an adsorbed species, (g) a gas and (s) a solid. Formulas show which atoms are joined, and no multiple bonds.", "caveat": "In rev-vdW-DF2's tests of this slab with Cl, CO and an adatom, a finer k-mesh than the energies' moved an energy of adsorption by up to 0.02 eV (1.6%), a wider cell (where the site was the same) by 0.01 eV (1.1%), and more held layers by 0.05 eV (3.6%), where the percentages are of those energies' mean size. The film is taken to be this form of the crystal, though it may grow in another, or be amorphous.", "series": ["Thermal ALD on η₂-CuAl(001) with Al(CH3)3, in which the metal's precursor changes", "Thermal ALD on η₂-CuAl(001) from Cu(P(CH3)3)Cp, in which the co-reactant changes", "Thermal ALD from Cu(P(CH3)3)Cp and Al(CH3)3, in which the film or its face changes"], "conditions": "Cu(P(CH3)3)Cp at 10 Pa for 2 s, then Al(CH3)3 at 100 Pa for 10 s, each followed by 5 s in vacuum. Single Al(CH3)3 units are in equilibrium with larger molecules, which are taken to land as such units with no barrier.", "method": {"slab": "The slab was cut from the crystal at rev-vdW-DF2's lattice (a = 12.064, b = 4.085, c = 6.914 Å), and is 11.3 Å thick, with its lowest 70% of atoms held and Al and Cu outermost. That cell is monoclinic, with β = 124.9°. In rev-vdW-DF2 it had the lowest surface energy of 43 endings of 6 low-index faces that aren't polar, each in its smallest cell, at chemical potentials midway between those of the film's equilibria with its two neighbouring solids.", "dft": "Plane-wave PAW DFT in our DFT code. Each adsorbed fragment and each step was calculated alone on a slab about 11 to 14 Å wide. Learned potentials proposed poses and paths, and rev-vdW-DF2 gave the structures and the adsorbates' harmonic vibrations. r²SCAN+rVV10, optB88-vdW and RPBE are single points on those. optB88-vdW is close kin to rev-vdW-DF2, so their agreement shows little. RPBE has no dispersion, and can leave a molecule unbound on those structures, which acts as a false barrier to its landing, so its kinetics means little for bulky precursors.", "network": "The steps were listed by rule: the loss of each ligand, the scissions of small fragments, chosen transfers of H and of ligands, and the ways to volatile products. A step outside that list may be faster. A metal complex or silane that any of our cycles doses is taken only in the pose in which it lands, even where a step makes it on the face. Some have a form that is lower by 0.2 to about 2 eV, so such a step can be far too slow. A larger ligand breaks down only by the one or two routes that a rough search with the learned potential PET-MAD found easiest, and takes H in one order. That choice matters: for one Ru precursor, adding other cycles' carbon fragments cut the growth 7 to 600 times, and the precursor's own deposition thousands of times. The co-reactant by itself runs on all this cycle's steps, which depend on the precursor's ligands, so its own deposit, and whether growth counts as self-limited, can differ greatly between cycles on one face.", "rates": "Harmonic transition-state theory, on the adsorbates' own modes less a saddle's lowest, with those under 50 cm⁻¹ raised to that, and ideal gases with their full entropy. There's no tunnelling, and equivalent paths count once. Diffusion and a molecule's landing in its adsorbed state are assumed to have no barrier. An atom joins or leaves a solid, with no barrier, as a bare adatom. On a flat face a lone one usually lies well above the solid, so the last ligand may leave more easily at a real step or island. A metal atom can also do so with one of the face's O, as at a kink, and in a further run with one halogen. Either can give etching, which may or may not be real. Where DFT's layers of a compound film's own elements, or of Al or Zn, gather into islands, atoms also pass straight between those and the solids, which can speed etching as well as growth, though a step's values are a lone adatom's. Other atoms first have to leave theirs.", "simulation": "Our own mean-field rate equations, with 15 sites a nm² and nothing fitted to measurements, ran from the clean face for up to 100 cycles. Residues can go on building up for thousands, so even a growth that isn't marked as still changing may later fall, or stop. By-products never return, one with a metal, Si or B but no C or H leaves no faster than its vapour pressure in that functional allows (where it isn't also a reactant, and the calculated solids and 100 Pa of O2 can make it up; RPBE's is often many powers of ten above the others', and can give false etching), and the face keeps its structure. In a cycle, residues stay on top and block the face, and a solid that their chemical potentials favour is only noted. The precursor was also run by itself, on the steps that all its cycles on this face share, and once more with its metal's carbides, nitrides, oxides and phosphides free to grow and one atomic layer of the film within reach. Any carbon of its own can also become graphite, with no barrier, in a third such run, and in no other. In those three its own O, and its N except on a nitride, are crowded as its other fragments are. No other solid has a surface of its own, so the model can miss the growth of an oxide that ends a real window. The cycles ended sooner only where they repeated exactly, or were very slow to integrate. Any others are marked as still changing if their deposit varied by over 5% plus 0.005 atoms a nm² in the last 30, unless they swing. A swing's mean can depend on the time steps. The metal and each calculated compound of the film's two elements can grow, with no barrier to nucleation or to mixing, though a bare metal atom reaches a compound only through its pure solid, and one atomic layer of the earlier film can react in each cycle, or in the whole of a reactant's run by itself. Many windows rest on that depth. Bare foreign adatoms that are under 1e-20 a site name no solid, unless the face also holds islands of them, or bare carbon chains.", "crowding": "A fragment's binding weakens as in DFT's layers of it, or of one with the same two or more atoms other than H, and steeply beyond the densest, which a small cell can make too sharp for a large ligand. Any other, and NH3, is raised by the layer's spreading pressure times its van der Waals footprint, and if it's volatile by at most its binding. Any attraction in DFT's layers is left out, unless single atoms gather into islands. A gas with a calculated vapour pressure counts as volatile above 1e-4 Pa, a sharp switch that can itself start or stop the growth. Only this cycle's own layers lend their curves, so another cycle on this face may crowd the same fragment differently. A molecule that may lie on top of the layer takes almost no room, so one that evaporates slowly can pile up past a layer. A metal complex's saddle is raised as its reactants are, and any other by the mean of its two sides. There are no hydrogen bonds between unlike species, so NH3 and H2O are hindered too much. In 5678 of our rev-vdW-DF2 calculations of a fragment or a saddle in a layer of another, made after this rule was chosen, the mean rise was 0.52 eV, and 0.80 eV by this rule, whose mean error was 0.50 eV (77% of the rises' mean size). 40% of those layers were of O, CO, Cl or F, and 75% on pure metals. A full layer can jam, since a step's products need their whole size in it, which can give a false lack of growth. Growth can be very sensitive to those sizes: making one residue 7% smaller cut one cycle's a hundredfold, and giving fragments that differ only in H their own sizes, in place of one, moved some onsets by over 200 K, in several functionals alike. The model also assumes that H crowds only H, that bare metal atoms crowd only each other, that a co-reactant's own O, N, halogen, Si, B, Al or Zn species crowd only each other (but for O beside a halide or oxide precursor), and that all the rest crowd each other. In DFT's layers those groups do crowd each other. The assumption stands in for a real layer's defects and for reactions on top of it, so the groups' amounts can add up to more than a real face holds. One further run has a single group. Where a layer was calculated in two cells, and its lone fragment binds more strongly in the wider one than in the narrower, that gain is left out, as is any smaller repulsion."}, "checks_against_measurements": ["This model missed our pass mark against published processes (70% of each outcome right, and temperatures within 50 K, better than guessing their median and 75% in order). So did an earlier version, whose cases guided its changes. It ran at its own doses, on flat faces, and is fitted to no case, but wasn't built blind to any. Growth counted, self-limited or not, at any temperature that the paper tried, unless one foreign solid stayed favoured. The figures are rev-vdW-DF2's. Its new cases are too few for a pass. Of 6 processes that grew the metal, it grew it in 3, but all of those are just old cases with one more dose. In 6 that grew an oxide or a nitride, it grew no metal, but nothing else either. For 7 precursors, its temperatures of decomposition were a mean 219 K from the published ones (42% of the absolute temperature; +162 K with its sign), or 120 K (23%; +40 K) if their carbon can become graphite, against 85 K for guessing their median. Many of the published ones are only upper bounds, and one is disputed. On the old cases, which are no test of the changes, it grew the metal in 19 of the 24 that did (RPBE in 4, and rev-vdW-DF2 in 2 if every adsorbate crowds every other), and wrongly in 3 of the 11 that didn't. It was off by 78 K (16%; +58 K) in 18 lowest reported temperatures of growth, against 47 K for guessing, and by 267 K (50%; +255 K) in 8 of decomposition, or 126 K (24%; +37 K) with graphite, against 86 K. Temperatures outside 50 to 650 °C count as those ends, and without graphite 9 of the 15 precursors didn't decompose below 650 °C. Most of the processes that grew the metal burn the ligands of Ru, Rh or Ir, and none confirms the model's growth from a chloride, or of a silicide or an aluminide.", "The model also missed our pass mark on published processes for Co, Cu, Ni, Pt, W and four nitrides, with no silicide or aluminide among them. They were listed beforehand, but the model was then changed after runs on closely related cycles, and a few weren't calculated. In rev-vdW-DF2 it grew the metal in 13 of 15 that did (7 if every adsorbate crowds every other, and 4 in RPBE), though two of those were only a Cu precursor's own decomposition. The count stayed at 13 until more of nitrogen's steps were added, which made it 14, but that came after these results had been seen, so the gain is no test. It grew the metal in just 2 of 12 more that had been set aside as poorer tests. It grew a conducting nitride in 2 of 10 that did, and only from 450 °C. Of 28 that gave an oxide, another nitride or nothing, it wrongly grew the conductor in 11 (4 with that crowding), and nothing in 14. With O₂ or O₃ as the only co-reactant, all 12 processes of Co, Cu, Ni and W really gave oxides, but it gave the metal in 7. It was off by a mean 122 K (23% of the absolute temperature; +89 K with its sign) in 11 lowest reported temperatures of growth, most of all on the nitrides, against 79 K for guessing their median. In 11 temperatures of decomposition, many only bounds and none on Cu or Ni, it was off by 264 K (51%; +264 K), or 135 K (26%; +84 K) with graphite, against 66 K. Those figures count as 650 °C the 2 that didn't grow below that, and the 7 that didn't decompose (1 with graphite).", "Against the tabulated enthalpies of 26 whole reactions of 12 precursors (halides, carbonyls and RuO₄), for each molecule of precursor, the mean absolute error was 1.57 eV (47% of the mean size) in rev-vdW-DF2, 1.59 (47%) in r²SCAN+rVV10, 1.94 (57%) in optB88-vdW and 1.76 (52%) in RPBE. Every one was too far uphill in every method, so the methods' spread doesn't show this error. VASP repeated three of them in all but RPBE, and was a further 0.05 to 0.36 eV uphill (2% to 13% of the error). In rev-vdW-DF2, 93 differences between them of over 0.3 eV (5.1 on average) were 15% off, and 95% had the right sign. So rev-vdW-DF2 missed our pass mark (0.5 eV and 15%). For 3 that burn two precursors' ligands, the mean absolute error was 5.53 eV (8.9% of the mean size) in rev-vdW-DF2, 4.46 (7.1%) in r²SCAN+rVV10, 5.67 (9.1%) in optB88-vdW and 4.88 (7.8%) in RPBE. So rev-vdW-DF2 missed our pass mark (the same).", "Against 15 barriers of small molecules on Ru, Rh, Ir and NiAl, derived from measurements (three are those of functionals that match molecular beams, one of them RPBE), the mean absolute error was 0.41 eV (46% of the mean size) in rev-vdW-DF2, 0.50 (55%) in r²SCAN+rVV10, 0.35 (39%) in optB88-vdW and 0.16 (18%) in RPBE. On average rev-vdW-DF2 put the 7 from the gas 0.56 eV (77%) too low, the 5 splittings on the surface 0.29 eV (31%) too low and the 3 recombinations 0.28 eV (22%) too high. In rev-vdW-DF2, 29 differences between them of over 0.2 eV (0.87 on average) were 58% off, and 86% had the right sign. So rev-vdW-DF2 missed our pass mark (0.2 eV and 25%, with differences under 50% off and 85% right in sign). RPBE met it. Trends between faces are barely tested. No measured case had a halogen, a precursor or a large ligand, or was on Mo or a silicide.", "Against 9 binding energies of H, O and small molecules on Ru, Rh and Ir, derived from measurements, the mean absolute error was 0.33 eV (29% of the mean size) in rev-vdW-DF2, 0.49 (43%) in r²SCAN+rVV10, 0.33 (29%) in optB88-vdW and 0.29 (25%) in RPBE. In rev-vdW-DF2, all of them were too strong. RPBE's error is mostly that of NH₃ and two alkanes, which it binds too weakly or not at all. In rev-vdW-DF2, 7 differences between them of over 0.2 eV (0.61 on average) were 25% off, and 100% had the right sign. So rev-vdW-DF2 missed our pass mark (0.2 eV and 25%, with differences under 50% off and 85% right in sign). Trends between faces are barely tested. No measured case had a halogen, a precursor or a large ligand, or was on Mo or a compound."], "this_network": {"fragments": 62, "steps": {"with a saddle": 76, "with no saddle on their lowest proposed path": 1, "with an estimated top": 1}, "layers": 13}, "how_steps_are_given": "Each functional's list is the reaction energy and the barrier (electronic, in eV), and log10 of the rate constant per second at 200, 300 and 400 °C. All are for the bare face, and count from reactants that lie apart, so crowding changes them. A rate is the constant times each reactant's coverage, and a landing's is for one site at its dose's pressure. The bonds and the prefactor are rev-vdW-DF2's, and the prefactor goes with the electronic barrier at 300 °C. The lists of fastest steps rank only scissions, chosen transfers and desorption, and not additions or most other reverse steps, which may be faster.", "cycle": {"simulation": "rev-vdW-DF2's at 300 °C", "outcome": "self-limited growth, off the film's composition, with solid C favoured", "its last cycle's balance for each Cu atom, to two figures, without traces but with side reactions, which an endless supply of gas can make huge": "Cu(P(CH3)3)Cp(g) + 1.4 Al(CH3)3(g) → 0.08 Cu9Al4(s) + 0.092 Cu3Al(s) + AlCp(g) + P(CH3)3(g) + 4.2 CH3(g)", "route": "One closed route along that cycle's net flows, for one unit of Cu9Al4. Others run beside it, so its net reaction needn't be the balance. By rev-vdW-DF2's free energies, about 1e-3 Pa of each by-product would stop it, and the model lets none build up.", "net": {"reaction": "9 Cu(P(CH3)3)Cp(g) + 13 Al(CH3)3(g) → Cu9Al4(s) + 9 AlCp(g) + 9 P(CH3)3(g) + 39 CH3(g)", "electronic energy, and free energy at 200, 300 and 400 °C with each gas at 1 bar, in eV": {"rev-vdW-DF2": [70.37, 44.72, 40.2, 35.76], "r²SCAN+rVV10": [66.16, 40.51, 35.99, 31.56], "optB88-vdW": [69.79, 44.14, 39.63, 35.19], "RPBE": [65.61, 39.97, 35.45, 31.01]}, "agreement": "The functionals agree on the sign at 300 °C, where they differ by up to 4.75 eV, or 13% of its mean size.", "by_other_methods": {"about": "Enthalpy at 298 K, partly from measurement. The gases and the solid's free atoms are in each method, in Gaussians, with rev-vdW-DF2's vibrations. The atoms condense by their elements' measured enthalpies of sublimation (CRC Handbook, 2000), and a compound forms from its elements in rev-vdW-DF2. It has no spin–orbit coupling, whose lowering of a heavy atom would put deposition further downhill. No rate or simulation uses it. Against the tabulated enthalpies of 12 reductions of gaseous halides and oxides by H₂, the mean absolute error was 0.46 eV (20% of the mean size) in ωB97M-V, 0.55 (23%) in ωB97M(2) and 0.35 (15%) in CCSD(T). So ωB97M-V missed our pass mark (0.5 eV and 15%). On the 26 reactions by which the slabs' methods were checked, the mean absolute error was 0.72 eV (21% of the mean size) in ωB97M-V, 0.85 (25%) in ωB97M(2) and 0.32 (9.4%) in CCSD(T). On the 3 that burn ligands, the mean absolute error was 1.68 eV (2.7% of the mean size) in ωB97M-V, 1.68 (2.7%) in ωB97M(2) and 0.32 (2.1%) in CCSD(T) (on the 1 that gave a value). No scored case had Rh or Ir.", "enthalpy_at_25_°C_eV": {"CCSD(T)": 72.05, "ωB97M-V": 69.1, "ωB97M(2)": 73.7}}}, "doses": [{"dose": "Cu(P(CH3)3)Cp", "sum": "9/4 Cu9Al4(s) + 9 Cu(P(CH3)3)Cp(g) → 9 AlCp(g) + 117/4 Cu* + 9 P(CH3)3(g)", "steps": [{"step": "Cu(P(CH3)3)Cp(g) → Cu(P(CH3)3)(Cp)*", "times": "9", "rev-vdW-DF2": [-1.92, 0.0, 3.8, 3.7, 3.7], "r²SCAN+rVV10": [-2.04, 0.0, 3.8, 3.7, 3.7], "optB88-vdW": [-2.07, 0.0, 3.8, 3.7, 3.7], "RPBE": [-0.37, 0.0, 1.8, 1.3, 1.0]}, {"step": "Cu(P(CH3)3)(Cp)* → Cu(P(CH3)3)* + (Cp)*", "times": "9", "note": "Its lowest proposed path had no saddle. Any further barrier is the height of a pose on that path over the lowest one.", "rev-vdW-DF2": [-0.8, 0.0, 13.0, 13.1, 13.1], "r²SCAN+rVV10": [-0.7, 0.0, 13.0, 13.1, 13.1], "optB88-vdW": [-0.82, 0.0, 13.0, 13.1, 13.1], "RPBE": [-0.92, 0.0, 13.0, 13.1, 13.1], "log10_prefactor": 13.1}, {"step": "Cu(P(CH3)3)* → Cu* + P(CH3)3*", "times": "9", "rev-vdW-DF2": [0.34, 0.83, 3.8, 5.4, 6.4], "r²SCAN+rVV10": [0.5, 0.99, 2.1, 4.0, 5.2], "optB88-vdW": [0.28, 0.77, 4.4, 5.8, 6.8], "RPBE": [0.43, 0.99, 2.1, 3.9, 5.2], "bonds_at_the_saddle": "Cu–P 3.75 Å", "log10_prefactor": 12.6}, {"step": "P(CH3)3* → P(CH3)3(g)", "times": "9", "rev-vdW-DF2": [1.37, 1.37, 2.6, 5.0, 6.5], "r²SCAN+rVV10": [1.52, 1.52, 1.0, 3.6, 5.4], "optB88-vdW": [1.42, 1.42, 2.0, 4.5, 6.1], "RPBE": [0.62, 0.62, 10.6, 11.5, 12.1], "log10_prefactor": 17.0}, {"step": "1/4 Cu9Al4(s) → 9/4 Cu(s) + Al*", "times": "9", "reaction_energy_eV": {"rev-vdW-DF2": 0.84, "r²SCAN+rVV10": 1.13, "optB88-vdW": 0.69, "RPBE": 0.91}}, {"step": "Al* + (Cp)* → Al(Cp)*", "times": "9", "note": "Its top isn't a converged saddle, but is held where a learned potential's was.", "rev-vdW-DF2": [0.49, 0.55, 6.8, 7.9, 8.6], "r²SCAN+rVV10": [0.46, 0.53, 7.0, 8.0, 8.7], "optB88-vdW": [0.54, 0.56, 6.7, 7.7, 8.4], "RPBE": [0.02, 0.45, 7.8, 8.7, 9.2], "log10_prefactor": 12.7}, {"step": "Al(Cp)* → AlCp(g)", "times": "9", "rev-vdW-DF2": [1.3, 1.3, 2.5, 4.7, 6.3], "r²SCAN+rVV10": [1.39, 1.39, 1.5, 3.9, 5.6], "optB88-vdW": [1.35, 1.35, 2.0, 4.3, 5.9], "RPBE": [0.81, 0.81, 7.7, 9.0, 9.9], "log10_prefactor": 16.1}, {"step": "Cu(s) → Cu*", "times": "81/4", "reaction_energy_eV": {"rev-vdW-DF2": 0.56, "r²SCAN+rVV10": 0.84, "optB88-vdW": 0.5, "RPBE": 0.47}}]}, {"dose": "Al(CH3)3", "sum": "13 Al(CH3)3(g) + 117/4 Cu* → 13/4 Cu9Al4(s) + 39 CH3(g)", "steps": [{"step": "Al(CH3)3(g) → Al(CH3)3*", "times": "13", "rev-vdW-DF2": [-1.25, 0.0, 5.0, 4.9, 4.9], "r²SCAN+rVV10": [-1.51, 0.0, 5.0, 4.9, 4.9], "optB88-vdW": [-1.26, 0.0, 5.0, 4.9, 4.9], "RPBE": [-0.37, 0.0, 2.8, 2.4, 2.1]}, {"step": "Al(CH3)3* → Al(CH3)2* + CH3*", "times": "13", "rev-vdW-DF2": [-0.28, 0.05, 12.3, 12.4, 12.4], "r²SCAN+rVV10": [-0.12, 0.11, 11.6, 11.9, 12.0], "optB88-vdW": [-0.32, 0.03, 12.5, 12.6, 12.6], "RPBE": [-0.28, 0.04, 12.4, 12.5, 12.6], "bonds_at_the_saddle": "Al–C 2.78 Å", "log10_prefactor": 12.8}, {"step": "Al(CH3)2* → Al(CH3)* + CH3*", "times": "13", "rev-vdW-DF2": [-0.18, 0.36, 9.6, 10.2, 10.7], "r²SCAN+rVV10": [0.06, 0.47, 8.4, 9.3, 9.9], "optB88-vdW": [-0.29, 0.32, 10.1, 10.7, 11.1], "RPBE": [-0.4, 0.3, 10.3, 10.8, 11.3], "bonds_at_the_saddle": "Al–C 3.56 Å", "log10_prefactor": 13.5}, {"step": "Al(CH3)* → Al* + CH3*", "times": "13", "rev-vdW-DF2": [-0.15, 0.39, 7.7, 8.5, 9.0], "r²SCAN+rVV10": [-0.12, 0.43, 7.3, 8.1, 8.7], "optB88-vdW": [-0.17, 0.39, 7.8, 8.5, 9.0], "RPBE": [0.01, 0.63, 5.2, 6.3, 7.1], "bonds_at_the_saddle": "Al–C 3.16 Å", "log10_prefactor": 11.9}, {"step": "CH3* → CH3(g)", "times": "39", "rev-vdW-DF2": [2.46, 2.46, -9.4, -5.0, -2.0], "r²SCAN+rVV10": [2.31, 2.31, -7.8, -3.7, -0.9], "optB88-vdW": [2.5, 2.5, -9.7, -5.3, -2.2], "RPBE": [2.09, 2.09, -5.4, -1.8, 0.8], "log10_prefactor": 16.6}, {"step": "Cu* → Cu(s)", "times": "117/4", "reaction_energy_eV": {"rev-vdW-DF2": -0.56, "r²SCAN+rVV10": -0.84, "optB88-vdW": -0.5, "RPBE": -0.47}}, {"step": "9/4 Cu(s) + Al* → 1/4 Cu9Al4(s)", "times": "13", "reaction_energy_eV": {"rev-vdW-DF2": -0.84, "r²SCAN+rVV10": -1.13, "optB88-vdW": -0.69, "RPBE": -0.91}}]}]}, "competing_reactions": {"fastest_steps_of_each_reactant_and_ligand": {"Cu(P(CH3)3)(Cp)*": [{"step": "Cu(P(CH3)3)(Cp)* → Cu(P(CH3)3)* + (Cp)*", "values": "as above"}, {"step": "Cu(P(CH3)3)(Cp)* → Cu(Cp)* + P(CH3)3*", "rev-vdW-DF2": [-0.53, 0.11, 11.2, 11.4, 11.6], "r²SCAN+rVV10": [-0.66, 0.15, 10.8, 11.1, 11.3], "optB88-vdW": [-0.48, 0.09, 11.4, 11.6, 11.7], "RPBE": [-0.73, 0.21, 10.2, 10.6, 10.8], "bonds_at_the_saddle": "Cu–P 2.59 Å", "log10_prefactor": 12.4}, {"step": "Cu(P(CH3)3)(Cp)* + H* → Cu(P(CH3)3)* + CpH*", "note": "Its top is the highest of several saddles.", "rev-vdW-DF2": [-1.02, 0.64, 6.3, 7.4, 8.1], "r²SCAN+rVV10": [-0.99, 0.71, 5.5, 6.7, 7.6], "optB88-vdW": [-0.99, 0.63, 6.4, 7.4, 8.2], "RPBE": [-1.08, 0.6, 6.7, 7.7, 8.4], "bonds_at_the_saddle": "Cu–C 2.48 Å, C–H 1.68 Å", "log10_prefactor": 13.0}, {"step": "Cu(P(CH3)3)(Cp)* → Cu(P(CH3)3)Cp(g)", "rev-vdW-DF2": [1.92, 1.92, -1.5, 1.9, 4.2], "r²SCAN+rVV10": [2.04, 2.04, -2.8, 0.8, 3.4], "optB88-vdW": [2.07, 2.07, -3.1, 0.6, 3.1], "RPBE": [0.37, 0.37, 13.0, 13.1, 13.1], "log10_prefactor": 18.8}], "Al(CH3)3*": [{"step": "Al(CH3)3* → Al(CH3)2* + CH3*", "values": "as above"}, {"step": "Al(CH3)3* → Al(CH3)3(g)", "rev-vdW-DF2": [1.25, 1.25, 5.7, 7.9, 9.4], "r²SCAN+rVV10": [1.51, 1.51, 2.9, 5.6, 7.4], "optB88-vdW": [1.26, 1.26, 5.6, 7.8, 9.3], "RPBE": [0.37, 0.37, 13.0, 13.1, 13.1], "log10_prefactor": 18.9}], "P(CH3)3*": [{"step": "P(CH3)3* → P(CH3)3(g)", "values": "as above"}, {"step": "P(CH3)3* → P(CH3)2* + CH3*", "rev-vdW-DF2": [-0.59, 1.73, -4.1, -1.0, 1.2], "r²SCAN+rVV10": [-0.48, 1.98, -6.8, -3.2, -0.7], "optB88-vdW": [-0.68, 1.69, -3.8, -0.7, 1.4], "RPBE": [-0.58, 1.86, -5.6, -2.2, 0.2], "bonds_at_the_saddle": "C–P 2.41 Å", "log10_prefactor": 14.2}], "(Cp)*": [{"step": "(Cp)* → cyclo[CCHCHCHCH]* + H*", "rev-vdW-DF2": [0.1, 1.41, -0.6, 1.7, 3.4], "r²SCAN+rVV10": [0.19, 1.52, -1.7, 0.8, 2.6], "optB88-vdW": [0.0, 1.41, -0.5, 1.8, 3.4], "RPBE": [0.16, 1.37, -0.2, 2.1, 3.7], "bonds_at_the_saddle": "C–H 1.66 Å", "log10_prefactor": 14.1}], "CH3*": [{"step": "CH3* → CH2* + H*", "rev-vdW-DF2": [0.47, 1.75, -4.9, -2.0, 0.1], "r²SCAN+rVV10": [0.65, 1.89, -6.4, -3.1, -0.9], "optB88-vdW": [0.37, 1.79, -5.3, -2.3, -0.1], "RPBE": [0.61, 1.88, -6.2, -3.0, -0.8], "bonds_at_the_saddle": "C–H 1.62 Å", "log10_prefactor": 13.5}, {"step": "CH3* → CH3(g)", "values": "as above"}]}, "the_precursor_alone": {"about": "One dose and purge of the precursor on the clean face at 400 °C, in rev-vdW-DF2's simulation.", "gases_given_off_less_taken_up_per_nm2": {"Cu(P(CH3)3)Cp(g)": -15, "P(CH3)3(g)": 15, "AlCp(g)": 7.5, "CpH(g)": 4.0, "H2(g)": 1.3}, "left_on_each_nm2": {"Cu*": 8.2, "cyclo[CCCHCHCH]*": 3.3}, "one_of_its_routes": "Cu(P(CH3)3)Cp(g) → Cu(s) + 2/3 CpH(g) + P(CH3)3(g) + 1/3 cyclo[CCCHCHCH]*", "steps": [{"step": "Cu(P(CH3)3)Cp(g) → Cu(P(CH3)3)(Cp)*", "values": "as above"}, {"step": "Cu(P(CH3)3)(Cp)* → Cu(P(CH3)3)* + (Cp)*", "values": "as above"}, {"step": "Cu(P(CH3)3)* → Cu* + P(CH3)3*", "values": "as above"}, {"step": "(Cp)* → cyclo[CCHCHCHCH]* + H*", "times": "1/3", "values": "as above"}, {"step": "cyclo[CCHCHCHCH]* → cyclo[CCCHCHCH]* + H*", "times": "1/3", "rev-vdW-DF2": [0.37, 1.75, -4.1, -1.1, 1.0], "r²SCAN+rVV10": [0.35, 1.67, -3.3, -0.4, 1.6], "optB88-vdW": [0.34, 1.86, -5.4, -2.1, 0.1], "RPBE": [0.5, 1.91, -5.8, -2.5, -0.2], "bonds_at_the_saddle": "C–H 1.76 Å", "log10_prefactor": 14.3}, {"step": "(Cp)* + H* → CpH*", "times": "2/3", "rev-vdW-DF2": [-0.22, 0.65, 5.3, 6.4, 7.2], "r²SCAN+rVV10": [-0.29, 0.68, 5.0, 6.2, 7.0], "optB88-vdW": [-0.17, 0.67, 5.2, 6.3, 7.2], "RPBE": [-0.17, 0.65, 5.4, 6.5, 7.3], "bonds_at_the_saddle": "C–H 1.70 Å", "log10_prefactor": 12.2}, {"step": "CpH* → CpH(g)", "times": "2/3", "rev-vdW-DF2": [1.64, 1.64, 1.1, 4.0, 6.1], "r²SCAN+rVV10": [1.73, 1.73, 0.2, 3.3, 5.4], "optB88-vdW": [1.73, 1.73, 0.2, 3.3, 5.4], "RPBE": [0.63, 0.63, 11.9, 13.0, 13.1], "log10_prefactor": 18.5}, {"step": "P(CH3)3* → P(CH3)3(g)", "values": "as above"}, {"step": "Cu* → Cu(s)", "values": "as above"}]}, "by_thermodynamics": {"about": "Each reactant's most favourable overall reaction by itself or with the film, whatever its rate, among the calculated solids and this network's gases, by rev-vdW-DF2's free energy at 300 °C.", "Cu(P(CH3)3)Cp": {"reaction": "67/5 CuAl(s) + Cu(P(CH3)3)Cp(g) → 8/5 Cu9Al4(s) + 3/2 Al4C3(s) + AlP(s) + 7/2 CH4(g)", "electronic energy, and free energy at 200, 300 and 400 °C with each gas at 1 bar, in eV": {"rev-vdW-DF2": [-5.16, -6.55, -6.78, -7.01], "r²SCAN+rVV10": [-5.78, -7.17, -7.4, -7.63], "optB88-vdW": [-5.94, -7.33, -7.56, -7.79], "RPBE": [-3.46, -4.85, -5.08, -5.31]}, "agreement": "The functionals agree on the sign at 300 °C, where they differ by up to 2.48 eV, or 37% of its mean size."}, "Al(CH3)3": {"reaction": "Al(CH3)3(g) → 1/4 Al4C3(s) + 9/4 CH4(g)", "electronic energy, and free energy at 200, 300 and 400 °C with each gas at 1 bar, in eV": {"rev-vdW-DF2": [-1.58, -1.92, -1.98, -2.05], "r²SCAN+rVV10": [-1.71, -2.04, -2.11, -2.17], "optB88-vdW": [-1.54, -1.87, -1.94, -2.01], "RPBE": [-1.28, -1.62, -1.69, -1.75]}, "agreement": "The functionals agree on the sign at 300 °C, where they differ by up to 0.42 eV, or 22% of its mean size."}}, "decomposition_in_the_gas": {"method": "Single points in Gaussian bases in our DFT code, on PBE0-D3(BJ) structures, for the single steps that a search with the learned potential OrbMol-v2 found likeliest. Saddles have transition-state theory's rates, and bonds that break without one a ceiling, from rejoining at every collision. The rates are for 10 Pa of the vapour in 100 Pa of N2, and are forward ones alone, so less is lost where the products rejoin. Surfaces, chains and routes of several steps aren't counted, and can be far faster. Against 5 measured rates of silanes' and aluminium alkyls' eliminations at high pressure, the rates were off by a mean factor of 18.1 in ωB97M-V, 19.8 in PBE0-D3(BJ) and 86.0 in r²SCAN-D4. As free-energy barriers, in ωB97M-V, 8 differences between them of over 0.2 eV (0.68 on average) were 29% off, and 100% had the right sign. So ωB97M-V missed our pass mark (tenfold, with differences under 50% off and 85% right in sign). No transition metal's rate was checked, nor the slowing at low pressure. These rates aren't in the simulation.", "Cu(P(CH3)3)Cp": {"fastest_at_400_°C": "Cu(P(CH3)3)Cp → CuCp + P(CH3)3", "doubts": ["Some of these results are doubtful; see the notes after them."], "log10 of a ceiling on the calculated channels' forward rate per second at 200, 300 and 400 °C": {"ωB97M-V": [-5.2, -1.2, 1.6], "PBE0-D3(BJ)": [-7.0, -2.7, 0.3], "r²SCAN-D4": [-10.7, -5.7, -2.3], "ωB97M(2)": [-9.4, -4.7, -1.4], "CCSD(T)": [-8.1, -3.6, -0.4]}, "notes_on_the_results": {"doubts": ["ωB97M-V's energy of Cu(P(CH3)3)Cp → CuCp + P(CH3)3 is 26 kJ/mol below CCSD(T)'s 240 (both electronic), so the main value is unsure."]}}, "Al(CH3)3": {"fastest_at_400_°C": "Al(CH3)3 → Al(CH3)2 + CH3", "log10 of a ceiling on the calculated channels' forward rate per second at 200, 300 and 400 °C": {"ωB97M-V": [-21.6, -14.8, -9.9], "PBE0-D3(BJ)": [-18.9, -12.6, -8.1], "r²SCAN-D4": [-17.6, -11.4, -7.1], "ωB97M(2)": [-21.1, -14.3, -9.6], "CCSD(T)": [-20.3, -13.7, -9.0]}}}}, "simulated_growth": {"about": "Simulated every 25 °C. Growth is the metal's atoms a nm² in the last cycle, and counts from 0.15. It's unlimited, as in chemical vapour deposition, if it's over 30 or if a dose of the precursor by itself still deposits over a quarter as much after 200 to 1,900 s of it, on the shared steps, which lack any traps or routes that this cycle's add. That deposit may then still be changing, by tenfold or more. What one reactant deposits otherwise is named at about that share, and etching is a net loss of the metal. Such rates assume an endless supply of gas. Self-limited growth needn't be saturated, since the cycle may clear the residues that stop a reactant by itself. A window is where growth is self-limited, the metal's share of the deposit is within 9 at.% of the film's, the precursor doesn't go on depositing with its residues, and no foreign solid is named. One is named only if it's favoured at the end of every dose (in unlimited growth, of the precursor's), among the elements and the incomplete set of compounds, nearly all binary, that were calculated. The face also has to hold over one atom a nm² of each of its foreign elements, even if only in whole ligands, so a solid may be favoured within a window too. Of several, the one that gains most for each of its atoms is named, though another may be more stable. Where the cycles swing, and no solid passes that test in all of them, one that passes it in over half of them is named. All four functionals put every checked deposition from a halide, a carbonyl or RuO4 too far uphill, by about half of its enthalpy's mean size, so a lack of growth, or etching, may be false even where they agree.", "doubt": "As the precursor lands, a ligand already lets go of much of its hold on the metal, so its binding includes that, and its first barriers aren't those of the whole molecule. Whether a search finds such a form is partly chance, and can make similar precursors' binding differ by over 2 eV. The precursor's carbon has no sink in the model's main runs, so any that stays shuts the face, and limits the growth by assumption. A lack of deposition by the precursor alone, or a window's upper end, is therefore no sign that it's stable. In the other limit, if its carbon can also become graphite with no barrier, which may be too easy, the precursor alone first goes on depositing at 475 °C in rev-vdW-DF2. Only bare C atoms and chains become graphite, so any other fragments can jam the face, and delay that by over 100 K. Near or below the simulated amounts of CH3*, DFT's layers rebuild the face or react, so their saturation is unsure, and a real face may go on reacting.", "rev-vdW-DF2": {"outcomes": {"50 to 75 °C": "no growth of CuAl", "100 to 250 °C": "no growth of CuAl, with solid C favoured", "275 to 325 °C": "self-limited growth, off the film's composition, with solid C favoured", "350 °C": "no growth of CuAl, with solid C favoured; the co-reactant by itself, from the clean face, goes on depositing its own metal", "375 to 475 °C": "the cycles deposit an excess of the co-reactant's metal, with solid C favoured; the co-reactant by itself, from the clean face, goes on depositing its own metal", "500 to 650 °C": "the cycles deposit an excess of the co-reactant's metal, off the film's composition, with solid C favoured; a dose converts or removes nearly all of the main solid within reach, so the amounts may depend on that assumed depth; the co-reactant by itself, from the clean face, goes on depositing its own metal"}, "°C": [100, 150, 200, 250, 300, 350, 400], "Cu in a cycle": [0, 0.013, 0.022, 0.056, 0.85, 0, 0], "Al in a cycle": [0, 0, 0, 0.019, 0.35, 0.36, 3.6], "Cu from the precursor alone, with no sink for its carbon": [0, 0.0064, 0, 0.013, 0, 0, 0], "Cu from the precursor alone, if its residues can form solids, and its carbon graphite, with no barrier": [0, 0.0064, 0, 0.013, 0, 0, 0.012], "atoms from Al(CH3)3 alone, in one dose after a long exposure of the clean face": [0, 0, 0, 0, 0.03, 0.38, 4.0], "still_changing_in_the_last_cycle": "225 to 275 and 500 °C", "earlier_cycles_that_did_grow_where_the_last_doesn't,_if_ten_or_more": {"50 °C": 11, "250 °C": 44}, "C left in broken ligands by its first dose": [0.0089, 0.82, 11, 16, 16, 16, 16], "at_250_°C_where_the_cycles_give_no_growth": {"left_on_each_nm2": {"Cu*": 4.5, "cyclo[CCCHCHCH]*": 3.2, "CH2*": 0.065}, "most_limiting_step": "CH3* → CH3(g), in the dose and purge of Al(CH3)3. Its barrier on the bare face is 2.46 eV. Made ten times faster both ways, it raises the growth a few cycles later from 0.058 to 0.25, the most of 7 tried that pile up no residue. Over the last 20 of 200 more cycles the mean growth is 0.19 with that haste, and 0.042 without."}}, "r²SCAN+rVV10": {"outcomes": {"50 to 100 °C": "no growth of CuAl", "125 °C": "no growth of CuAl, with solid C favoured", "150 to 250 °C": "self-limited growth, off the film's composition, with solid C favoured", "275 °C": "growth, off the film's composition, with solid C favoured; the co-reactant by itself, from the clean face, goes on depositing its own metal", "300 °C": "growth, with solid C favoured; the co-reactant by itself, from the clean face, goes on depositing its own metal", "325 °C": "growth, off the film's composition, with solid C favoured; the co-reactant by itself, from the clean face, goes on depositing its own metal", "350 to 500 °C": "the cycles deposit an excess of the co-reactant's metal, with solid C favoured; the co-reactant by itself, from the clean face, goes on depositing its own metal", "525 to 650 °C": "the cycles deposit an excess of the co-reactant's metal, off the film's composition, with solid C favoured; a dose converts or removes nearly all of the main solid within reach, so the amounts may depend on that assumed depth; the co-reactant by itself, from the clean face, goes on depositing its own metal"}, "°C": [100, 150, 200, 250, 300, 350, 400], "Cu in a cycle": [0.045, 0.63, 0.2, 0.4, 1.7, 0, 0], "Al in a cycle": [-0.012, 0, 0.074, 0.19, 1.5, 8.7, 69], "Cu from the precursor alone, with no sink for its carbon": [0, 0.015, 0.019, 0, 0, 0, 0], "Cu from the precursor alone, if its residues can form solids, and its carbon graphite, with no barrier": [0, 0.015, 0.019, 0, 0, 0, 0.022], "atoms from Al(CH3)3 alone, in one dose after a long exposure of the clean face": [0, 0, 0, 0.043, 0.79, 8.8, 70], "still_changing_in_the_last_cycle": "100, 175 to 250 and 300 to 325 °C", "earlier_cycles_that_did_grow_where_the_last_doesn't,_if_ten_or_more": {"125 °C": 31}, "C left in broken ligands by its first dose": [0, 0.045, 1.9, 12, 16, 16, 16], "at_125_°C_where_the_cycles_give_no_growth": {"left_on_each_nm2": {"CH3*": 8.0, "Cu*": 1.7}, "most_limiting_step": "CH3* → CH3(g), in the dose and purge of Cu(P(CH3)3)Cp. Its barrier on the bare face is 2.31 eV. Made ten times faster both ways, it raises the growth a few cycles later from 0.09 to 0.47, the most of 4 tried that pile up no residue. Over the last 20 of 200 more cycles the mean growth is 0.5 with that haste, and 0.09 without."}}, "optB88-vdW": {"outcomes": {"50 to 75 °C": "no growth of CuAl", "100 to 225 °C": "no growth of CuAl, with solid C favoured", "250 to 275 °C": "self-limited growth, off the film's composition, with solid C favoured", "300 to 325 °C": "no growth of CuAl, with solid C favoured", "350 to 375 °C": "no growth of CuAl, with solid C favoured; the co-reactant by itself, from the clean face, goes on depositing its own metal", "400 to 550 °C": "the cycles deposit an excess of the co-reactant's metal, with solid C favoured; the co-reactant by itself, from the clean face, goes on depositing its own metal", "575 °C": "the cycles deposit an excess of the co-reactant's metal, off the film's composition, with solid C favoured; a dose converts or removes nearly all of the main solid within reach, so the amounts may depend on that assumed depth; the co-reactant by itself, from the clean face, goes on depositing its own metal", "600 to 650 °C": "the cycles deposit an excess of the co-reactant's metal, with solid C favoured; the co-reactant by itself, from the clean face, goes on depositing its own metal"}, "°C": [100, 150, 200, 250, 300, 350, 400], "Cu in a cycle": [0, 0.01, 0.0088, 0.22, 0.052, 0.062, 0.048], "Al in a cycle": [0, 0, 0, 0, 0.047, 0.27, 2.8], "Cu from the precursor alone, with no sink for its carbon": [0, 0, 0, 0, 0.0051, 0.0067, 0], "Cu from the precursor alone, if its residues can form solids, and its carbon graphite, with no barrier": [0, 0, 0, 0, 0.0052, 0.0099, 0], "atoms from Al(CH3)3 alone, in one dose after a long exposure of the clean face": [0, 0, 0, 0, 0.027, 0.3, 3.1], "still_changing_in_the_last_cycle": "250 to 275, 350, 525 to 550 and 600 to 650 °C", "earlier_cycles_that_did_grow_where_the_last_doesn't,_if_ten_or_more": {"300 °C": 38, "325 °C": 12}, "where_the_layer_swings_from_cycle_to_cycle_so_that_the_last_ones'_mean_is_given": "575 °C", "C left in broken ligands by its first dose": [0.01, 0.92, 12, 16, 16, 16, 16], "at_225_°C_where_the_cycles_give_no_growth": {"left_on_each_nm2": {"Cu*": 8.2, "cyclo[CCHCHCHCH]*": 3.0, "cyclo[CCCHCHCH]*": 0.25}, "most_limiting_step": "CH3* → CH3(g), in the dose and purge of Al(CH3)3. Its barrier on the bare face is 2.50 eV. Made ten times faster both ways, it raises the growth a few cycles later from 0.058 to 0.25, the most of 6 tried that pile up no residue. Over the last 20 of 200 more cycles the mean growth is 0.33 with that haste, and 0.053 without."}}, "RPBE": {"outcomes": {"50 to 125 °C": "no growth of CuAl", "150 to 200 °C": "no growth of CuAl, with solid C favoured", "225 to 300 °C": "self-limited growth, off the film's composition, with solid C favoured", "325 °C": "growth, off the film's composition, with solid C favoured; the co-reactant by itself, from the clean face, goes on depositing its own metal", "350 °C": "growth, with solid C favoured; a dose converts or removes nearly all of the main solid within reach, so the amounts may depend on that assumed depth; the co-reactant by itself, from the clean face, goes on depositing its own metal", "375 to 400 °C": "growth, off the film's composition, with solid C favoured; a dose converts or removes nearly all of the main solid within reach, so the amounts may depend on that assumed depth; the co-reactant by itself, from the clean face, goes on depositing its own metal", "425 to 625 °C": "the cycles deposit an excess of the co-reactant's metal, off the film's composition, with solid C favoured; a dose converts or removes nearly all of the main solid within reach, so the amounts may depend on that assumed depth; the co-reactant by itself, from the clean face, goes on depositing its own metal", "650 °C": "the cycles deposit an excess of the co-reactant's metal, off the film's composition, with solid C favoured; the co-reactant by itself, from the clean face, goes on depositing its own metal"}, "°C": [100, 150, 200, 250, 300, 350, 400], "Cu in a cycle": [0, 0.018, 0.12, 0.59, 1.4, 5.2, 12], "Al in a cycle": [0, -0.011, 0.036, 0.25, 0.62, 5.2, 30], "Cu from the precursor alone, with no sink for its carbon": [0.005, 0.0086, 0, 0, 0.019, 0, 0], "Cu from the precursor alone, if its residues can form solids, and its carbon graphite, with no barrier": [0.005, 0.0086, 0, 0, 0.019, 0, 0], "atoms from Al(CH3)3 alone, in one dose after a long exposure of the clean face": [0, 0, 0, 0.014, 0.28, 3.4, 29], "still_changing_in_the_last_cycle": "75, 200 and 275 to 325 °C", "earlier_cycles_that_did_grow_where_the_last_doesn't,_if_ten_or_more": {"200 °C": 40}, "where_the_layer_swings_from_cycle_to_cycle_so_that_the_last_ones'_mean_is_given": "400 to 475 °C", "C left in broken ligands by its first dose": [0, 0.6, 4.8, 7.0, 7.0, 6.0, 5.7], "at_200_°C_where_the_cycles_give_no_growth": {"left_on_each_nm2": {"Cu*": 8.2, "cyclo[CCHCHCHCH]*": 2.2, "CH3*": 0.42}, "most_limiting_step": "CH3* → CH3(g), in the dose and purge of Al(CH3)3. Its barrier on the bare face is 2.09 eV. Made ten times faster both ways, it raises the growth a few cycles later from 0.11 to 0.37, the most of 14 tried that pile up no residue. Over the last 20 of 200 more cycles the mean growth is 0.23 with that haste, and 0.065 without."}}, "rev-vdW-DF2, if every adsorbate crowds every other": {"50 to 125 °C": "no growth of CuAl", "150 to 175 °C": "no growth of CuAl, with solid C favoured", "200 °C": "self-limited growth, off the film's composition, with solid C favoured", "225 to 250 °C": "no growth of CuAl, with solid C favoured", "275 to 325 °C": "self-limited growth, off the film's composition, with solid C favoured", "350 °C": "growth, off the film's composition, with solid C favoured; the co-reactant by itself, from the clean face, goes on depositing its own metal", "375 to 400 °C": "growth, with solid C favoured; a dose converts or removes nearly all of the main solid within reach, so the amounts may depend on that assumed depth; the co-reactant by itself, from the clean face, goes on depositing its own metal", "425 to 450 °C": "growth, off the film's composition, with solid C favoured; a dose converts or removes nearly all of the main solid within reach, so the amounts may depend on that assumed depth; the co-reactant by itself, from the clean face, goes on depositing its own metal", "475 to 550 °C": "no growth of CuAl, with solid C favoured; the co-reactant by itself, from the clean face, goes on depositing its own metal", "575 to 650 °C": "growth, off the film's composition, with solid C favoured; a dose converts or removes nearly all of the main solid within reach, so the amounts may depend on that assumed depth; the co-reactant by itself, from the clean face, goes on depositing its own metal"}}, "one_simulated_cycle": {"about": "Cycle 100 of rev-vdW-DF2's simulation at 300 °C, on each nm². Only the largest amounts are given.", "doses": [{"dose": "Cu(P(CH3)3)Cp", "gases_given_off_less_taken_up": {"Cu(P(CH3)3)Cp(g)": -0.85, "P(CH3)3(g)": 0.85, "AlCp(g)": 0.85}, "left_after_its_purge": {"Cu*": 5.6, "cyclo[CCCHCHCH]*": 3.2, "C*": 0.16}, "change_in_solids": {"Cu3Al(s)": 1.3, "Cu9Al4(s)": -0.55, "Cu(s)": 0.051}}, {"dose": "Al(CH3)3", "gases_given_off_less_taken_up": {"CH3(g)": 3.6, "Al(CH3)3(g)": -1.2, "H2(g)": 0.0094}, "left_after_its_purge": {"Cu*": 3.9, "cyclo[CCCHCHCH]*": 3.2, "C*": 0.16}, "change_in_solids": {"Cu3Al(s)": -1.3, "Cu9Al4(s)": 0.61, "Cu(s)": -0.047}}]}, "simulated_window_up_to_400_°C": {"rev-vdW-DF2": "none", "r²SCAN+rVV10": "none", "optB88-vdW": "none", "RPBE": "none", "agreement": "No functional has one.", "rev-vdW-DF2, if every adsorbate crowds every other": "none", "self-limited growth, without the window's other conditions": {"rev-vdW-DF2": "275 to 325 °C", "r²SCAN+rVV10": "150 to 250 °C", "optB88-vdW": "250 to 275 °C", "RPBE": "225 to 300 °C"}}}